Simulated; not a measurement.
{"formula": "TiSe2", "space_group": "P-3c1", "property": "relaxed structure and formation energy", "method": {"name": "r²SCAN+rVV10", "program": "dft", "known_error": "On layered crystals in our tests, it missed measured formation enthalpies by 0.08 eV per atom and volumes by 1.9% on average. Its competing phases and elements may have used any of our builds. Put on one zero, their energies agreed within 0.13 meV per atom in nine of ten, but about one magnetic run in fifty ended in another state."}, "notes": ["A learned potential took the relaxation's first steps, and DFT finished it. No distortion of lower symmetry was looked for, except any that an order of spins or orbitals brings, so the crystal may be unstable against one.", "The hull is built from a list of measured and predicted phases of these elements, in the same method. Most of those were relaxed by a learned potential and then loosely by DFT, which in a few left the potential's cell as it was.", "In our tests the cohesive energies of 22 transition metals missed by 0.4 eV per atom on average, and a compound carries its elements' errors in proportion.", "A label such as Ti1 counts that element's sites, in the structure's order.", "The formation energy is relative to ω-Ti (lower in r²SCAN+rVV10 than its usual form) and trigonal Se."], "caution": "Some of these results are doubtful; see the notes after them.", "values": {"formation_energy_eV_per_atom": -1.305, "energy_above_hull_meV_per_atom": 0, "cohesive_energy_eV_per_atom": 4.74, "band_gap_eV": 0.0, "states_at_fermi_level_per_eV_per_atom": 0.08, "unenhanced_sommerfeld_coefficient_mJ_per_K2_per_mol_of_atoms": 0.19, "density_g_per_cm3": 5.16, "volume_Å3_per_atom": 22.08, "magnetic_order": "none", "dimensions_of_bonding": 2, "is_polar": false, "nearest_neighbours_Å": {"Ti–Se": 2.5}, "neighbours": {"Ti1": "6 Se at 2.55 Å [TiSe₆ octahedron]", "Ti2": "6 Se (2 at 2.50, 2 at 2.55 and 2 at 2.60 Å) [TiSe₆ octahedron, angles 87 to 94°]", "Se1": "3 Ti at 2.55 Å", "Se2": "3 Ti (1 at 2.50, 1 at 2.55 and 1 at 2.60 Å)"}, "shortest_distances_of_other_pairs_Å": {"Ti–Ti": 3.49}, "lowest_mixture_of_other_formulas": [{"formula": "Ti13Se24", "space_group": "P-1", "share_of_atoms": 0.822, "formation_energy_eV_per_atom": -1.328, "structure_is_by_analogy": true}, {"formula": "TiSe3", "space_group": "P2_1/m", "share_of_atoms": 0.178, "formation_energy_eV_per_atom": -0.967, "structure_is_by_analogy": true}], "energy_above_that_mixture_meV_per_atom": -41}, "measured": ["Measured on TiSe2 (P-3c1): band gap 0.11 eV (film, 2 layers, 10 K, ARPES).", "Measured on TiSe2 (P-3c1): band gap 0.15 eV (film, 1 layer, 10 K, ARPES).", "Measured on TiSe2 (P-3m1): cohesive energy 4.49 eV per atom (heats of formation).", "Measured on TiSe2 (hexagonal, P-3m1): density 5.26 g/cm³.", "Measured on TiSe2 (P-3m1): volume 21.60 Å³/atom (diffraction).", "Measured on TiSe2 (P-3m1): volume 21.80 Å³/atom (diffraction)."], "structure": {"cell": {"a": 7.086, "c": 12.186}, "sites": [["Ti", "2a", 0, 0, 0.25], ["Ti", "6f", 0.4919, 0, 0.25], ["Se", "4d", "1/3", "2/3", 0.1252], ["Se", "12g", 0.164, 0.3331, 0.3752]], "relaxed_in": "r²SCAN+rVV10", "before_relaxation": {"source": "a calculated one from the Open Quantum Materials Database", "space_group": "P-3c1", "cell": {"a": 7.044, "c": 12.43}, "sites": [["Ti", "2a", 0, 0, 0.25], ["Ti", "6f", 0.4918, 0, 0.25], ["Se", "4d", "1/3", "2/3", 0.1254], ["Se", "12g", 0.1636, 0.3331, 0.3749]]}}, "notes_on_the_results": {"notes": ["The states at the Fermi level are averaged over about 0.1 eV. Its bands overlap so little that this average may be what gives it most of them, so they and the Sommerfeld coefficient are only rough.", "Through its 6 Se, each Ti shares edges with 6 Ti.", "The strongest bonds, judged by their lengths, form layers, and the shortest contact between those is Se–Se at 3.67 Å.", "Another structure of this formula, in space group P-3m1, is level with the crystal, and has nearly the same volume.", "No lower state came from starting with parallel spins.", "Any gap is under 0.05 eV, as the valence and conduction bands touch or nearly do.", "Its bands, in r²SCAN+rVV10, touch or overlap only slightly, and that functional can close a real gap."]}, "run_times": {"relaxation_and_ground_state": ["The learned potential PET-MAD, first guess at the structure, which DFT may not use (24 atoms): 15 s on 4 vCPUs (AMD EPYC).", "r²SCAN+rVV10 single point, 4 runs (24 atoms): from 10 s (75 k-points, light settings) to 16 s (36 k-points, spin-polarised) on 16 vCPUs, summing to 51 s.", "r²SCAN+rVV10 relaxation, 2 runs (24 atoms): 29 s (81 k-points, 7 steps) and 50 s (196 k-points, 5 steps) on 16 vCPUs (Intel Xeon).", "r²SCAN+rVV10 single point with band energies, 3 runs (24 atoms, 144 k-points): from 25 s (bands at 6 k-points) to 30 s (bands at 68 k-points) on 16 vCPUs (Intel Xeon), summing to 84 s.", "Together these used 58 vCPU-minutes."]}}